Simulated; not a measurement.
{"material": "amorphous SiO₂/largely crystalline HfO₂ with an oxide layer of Sc", "family": "dipole layers between amorphous silica and largely crystalline hafnia", "design": {"dopant": "Sc", "codopant": null, "share": 50}, "added_cations_1e14_per_cm2": {"Sc": 7.26}, "method": "Learned potentials made this structure. NEP89 quenched the two films, and PET-MAD relaxed them, and then, with every mass set to 25 u, melted the middle of the stack at 5000 K, held it at 3200 K for 4.5 ps, cooled it to 1400 K in 9 ps and then to 100 K, and relaxed it. r²SCAN at 500 eV (PAW, Γ point, dipole correction) then relaxed it for up to 12 steps, towards 0.12 eV/Å. Atoms tagged 0 stayed where the potentials put them, and those tagged 2 moved as one body. The undoped stacks' and crystalline oxides' values were calculated beforehand in the DFT code, with the same PAW files. A threshold shift is the vacuum step of a blank, which is the same stack with a layer of HfO₂, less this stack's.", "check_against_measurements": "This method missed its check: for six elements, differences between mean shifts were 0.32 V off, where 0.25 was allowed and predicting no change gives 0.44. That supports a large change's direction, and not its size. The other quantities are unchecked. Measured with Sc alone, in other stacks: −0.05 V for a whole film of its oxide, with fixed charge taken out (Adachi et al., ECS Transactions 11(4), 157, 2007).", "limits": "There is no silicon channel, gate metal or fixed charge, and the layer was put at the interface by hand. The potentials have no explicit long-range electrostatics. PET-MAD's energies favour large dipoles more than r²SCAN's do, so it probably exaggerates differences between layers. The slab's free faces can set its gap. The melt's height is fixed by an assumed volume for each oxide, which the added thickness mostly repeats.", "note": "This is one small glass. Its step scatters from glass to glass by 0.6 to 1.2 V, depending on the layer, so only the mean of many is a prediction. A state's shares are as the DFT code divides it among the atoms, and another division would give other shares.", "zero_of_the_shifts": "The blank only adds HfO₂ to HfO₂, which should shift nothing, yet its vacuum step lies 0.26 ± 0.05 V from that of the stack with no layer, for an unknown cause. So the zero of these shifts is unsure by about that much, and those from the blank were mostly more negative than the measured ones. This layer's mean shift is negative from the blank and positive from the stack with no layer, so the calculation doesn't show which way it moves a threshold.", "threshold_shift_of_all_cells_V": {"mean": -0.062, "standard_error": 0.065, "cells": 127, "mean_from_the_stack_with_no_layer": 0.209}, "r2SCAN": {"vacuum_step_hafnia_less_silica_eV": -0.862, "slab_gap_eV": 4.139, "highest_filled_state_shares": {"O": 0.95, "Si": 0.0, "Hf": 0.04, "Sc": 0.0}, "lowest_empty_state_shares": {"O": 0.29, "Si": 0.01, "Hf": 0.11, "Sc": 0.58}, "threshold_shift_V": -0.404, "largest_force_left_eV_per_angstrom": 0.103, "dopants": {"Sc": {"effective_coordination_number": 4.76, "oxygen_bond_angstrom": 2.069, "share_of_its_oxygens_on_Si": 0.39, "share_of_its_oxygens_on_Hf": 0.71}}, "Si_O_Si_bridges": 41, "oxygens_on_one_Si": 14, "O_O_bonds": 0}, "structure_from_the_learned_potentials": {"cell_angstrom": [10.5, 10.5, 29.0], "elements": "O O Si O O O O O O Si Si O Si Si Si O O O Si O O O Si O O O Si Si O O Si O O O Si O Si O O Si O O O O O Si O Si O Si Si O O Si Si Si O O O O O Si O O O O Si Si O O O O Hf O O Hf Hf O O Hf O O O Hf O O O O O O O O O Hf O O O Hf Hf O O Hf O Hf O O Hf O Hf O Hf O O O Hf O Hf Hf O O O O O Hf Hf O Hf Hf Hf Hf O O O O O O Hf O O O O Hf O O O O Sc O O O O Sc O Sc O O O Sc Sc Sc Sc O Sc O", "tags": "01111011100000101111101111100001011011100010001001100011011011101101010121122121111122211211222211222111122221212111122222112112111111221122222211111111111111111111", "positions_angstrom": [[4.499, 5.243, 8.217], [2.148, 2.704, 9.715], [5.041, 4.981, 14.286], [8.987, 4.204, 13.142], [1.739, 8.179, 16.438], [5.368, 9.921, 8.047], [4.376, 6.068, 13.24], [8.974, 10.309, 10.239], [10.394, 5.464, 10.459], [0.792, 3.009, 8.868], [7.914, 2.068, 6.594], [8.447, 5.785, 8.727], [2.76, 0.124, 5.853], [0.438, 2.083, 6.083], [8.922, 6.113, 10.241], [2.792, 8.955, 5.44], [0.877, 6.408, 12.668], [9.005, 7.712, 10.41], [9.03, 3.199, 14.484], [7.831, 5.581, 11.344], [2.429, 10.316, 13.203], [0.823, 3.657, 5.698], [4.756, 7.627, 13.639], [6.133, 1.371, 9.986], [8.731, 9.111, 12.63], [8.351, 1.879, 11.521], [2.932, 3.231, 11.034], [3.788, 9.513, 8.241], [1.086, 4.467, 8.149], [6.609, 2.054, 5.588], [2.963, 7.455, 6.271], [4.981, 6.853, 10.254], [4.731, 3.863, 5.963], [6.478, 3.398, 11.84], [4.0, 5.625, 9.766], [4.02, 1.155, 5.435], [1.276, 5.61, 11.332], [7.68, 2.351, 14.393], [6.686, 8.887, 10.709], [8.201, 5.135, 7.27], [9.337, 1.757, 5.84], [6.716, 5.608, 6.701], [0.36, 1.033, 11.638], [8.079, 3.522, 7.298], [2.84, 0.066, 7.472], [6.01, 0.874, 8.463], [4.152, 4.202, 10.569], [5.057, 2.26, 6.121], [9.622, 5.495, 6.5], [9.59, 1.274, 10.709], [6.75, 1.839, 11.431], [3.342, 8.028, 7.748], [1.396, 0.926, 5.393], [5.08, 5.308, 6.688], [5.115, 8.409, 10.709], [7.48, 4.493, 12.492], [7.493, 1.018, 7.784], [9.12, 7.444, 14.751], [3.289, 2.028, 12.072], [1.676, 6.366, 6.287], [2.472, 6.087, 10.261], [8.322, 9.033, 11.042], [9.976, 2.528, 9.704], [4.261, 6.503, 5.89], [3.967, 9.306, 9.906], [2.108, 1.147, 15.483], [0.707, 5.04, 6.637], [9.043, 9.032, 14.249], [0.707, 1.94, 7.665], [1.784, 4.105, 11.841], [5.08, 1.998, 7.734], [6.131, 0.779, 12.43], [9.041, 4.743, 22.068], [2.03, 10.244, 19.949], [5.534, 10.231, 19.961], [3.79, 2.156, 23.174], [7.29, 2.157, 23.176], [3.907, 7.758, 17.818], [5.538, 6.105, 23.548], [7.354, 6.528, 19.299], [0.333, 5.122, 17.988], [6.907, 7.691, 17.479], [5.429, 4.993, 19.745], [3.969, 2.137, 15.822], [0.286, 8.88, 21.792], [9.042, 3.301, 23.598], [3.789, 8.879, 21.789], [3.791, 10.379, 17.913], [6.185, 7.774, 14.329], [3.793, 6.157, 21.59], [5.469, 2.225, 19.586], [9.266, 4.362, 15.636], [7.284, 8.878, 21.79], [9.034, 9.992, 22.075], [7.287, 6.159, 21.59], [9.035, 0.857, 23.548], [2.091, 4.984, 20.014], [0.128, 6.402, 19.547], [5.537, 9.995, 22.078], [7.294, 3.629, 21.782], [2.038, 3.298, 23.591], [0.444, 0.963, 19.451], [2.034, 2.285, 19.767], [3.056, 6.633, 16.198], [10.425, 2.314, 14.426], [0.29, 6.16, 21.588], [5.542, 4.745, 22.067], [5.538, 0.86, 23.554], [0.286, 7.402, 23.178], [7.728, 2.79, 18.738], [3.788, 7.403, 23.178], [1.631, 5.608, 15.355], [9.033, 8.547, 23.602], [4.945, 0.658, 14.907], [7.021, 0.965, 15.732], [3.297, 5.286, 17.785], [5.958, 3.66, 18.262], [0.288, 2.156, 23.172], [2.037, 6.103, 23.544], [3.792, 3.627, 21.78], [2.038, 0.856, 23.545], [0.285, 0.908, 21.589], [5.593, 7.524, 19.708], [7.201, 0.953, 19.433], [7.284, 7.403, 23.179], [8.768, 1.667, 16.578], [0.069, 1.077, 16.205], [2.037, 9.99, 22.073], [3.803, 6.441, 19.457], [1.927, 3.835, 18.41], [1.901, 7.472, 19.441], [9.013, 5.014, 19.897], [0.619, 10.368, 17.734], [9.067, 0.24, 19.856], [3.795, 0.908, 21.591], [2.037, 8.546, 23.601], [3.768, 1.154, 19.453], [7.354, 5.145, 17.682], [7.285, 0.909, 21.592], [0.29, 3.628, 21.778], [5.535, 8.55, 23.607], [2.041, 4.742, 22.067], [9.038, 6.105, 23.546], [5.54, 3.303, 23.593], [0.328, 2.484, 17.869], [3.537, 2.661, 17.755], [2.226, 9.043, 18.201], [10.455, 9.858, 14.744], [9.068, 7.559, 19.314], [7.904, 9.842, 15.04], [6.634, 4.984, 13.83], [2.018, 9.484, 14.916], [4.197, 3.613, 14.481], [4.354, 0.341, 12.929], [6.739, 0.13, 17.647], [5.832, 2.592, 16.536], [3.574, 8.093, 14.663], [7.069, 6.778, 15.797], [5.502, 9.012, 18.249], [1.432, 1.536, 13.083], [10.484, 5.876, 14.374], [4.647, 8.618, 12.303], [9.135, 3.949, 17.74], [5.071, 5.773, 15.727]]}, "structure_after_r2SCAN": {"cell_angstrom": [10.5, 10.5, 29.0], "elements": "O O Si O O O O O O Si Si O Si Si Si O O O Si O O O Si O O O Si Si O O Si O O O Si O Si O O Si O O O O O Si O Si O Si Si O O Si Si Si O O O O O Si O O O O Si Si O O O O Hf O O Hf Hf O O Hf O O O Hf O O O O O O O O O Hf O O O Hf Hf O O Hf O Hf O O Hf O Hf O Hf O O O Hf O Hf Hf O O O O O Hf Hf O Hf Hf Hf Hf O O O O O O Hf O O O O Hf O O O O Sc O O O O Sc O Sc O O O Sc Sc Sc Sc O Sc O", "tags": "01111011100000101111101111100001011011100010001001100011011011101101010121122121111122211211222211222111122221212111122222112112111111221122222211111111111111111111", "positions_angstrom": [[4.499, 5.243, 8.217], [2.148, 2.716, 9.697], [4.895, 5.06, 14.089], [8.891, 4.376, 12.924], [1.512, 8.241, 16.148], [5.368, 9.921, 8.047], [4.232, 6.188, 13.082], [8.919, 10.399, 10.069], [10.354, 5.576, 10.461], [0.792, 3.009, 8.868], [7.914, 2.068, 6.594], [8.447, 5.785, 8.727], [2.76, 0.124, 5.853], [0.438, 2.083, 6.083], [8.91, 6.246, 10.188], [2.792, 8.955, 5.44], [0.878, 6.528, 12.632], [9.03, 7.846, 10.206], [8.888, 3.373, 14.251], [7.741, 5.871, 11.268], [2.339, 10.359, 12.989], [0.823, 3.657, 5.698], [4.671, 7.718, 13.509], [6.12, 1.332, 9.995], [8.665, 9.167, 12.452], [8.348, 1.84, 11.538], [2.885, 3.312, 11.009], [3.788, 9.513, 8.241], [1.086, 4.467, 8.149], [6.609, 2.054, 5.588], [2.963, 7.455, 6.271], [4.964, 6.903, 10.192], [4.731, 3.863, 5.963], [6.553, 3.538, 11.514], [3.972, 5.676, 9.737], [4.02, 1.155, 5.435], [1.249, 5.71, 11.3], [7.514, 2.572, 14.167], [6.66, 8.952, 10.575], [8.201, 5.135, 7.27], [9.337, 1.757, 5.84], [6.716, 5.608, 6.701], [0.351, 1.02, 11.492], [8.079, 3.522, 7.298], [2.84, 0.066, 7.472], [6.01, 0.874, 8.463], [4.113, 4.276, 10.575], [5.057, 2.26, 6.121], [9.622, 5.495, 6.5], [9.554, 1.313, 10.631], [6.751, 1.926, 11.393], [3.342, 8.028, 7.748], [1.396, 0.926, 5.393], [5.08, 5.308, 6.688], [5.108, 8.454, 10.626], [7.392, 4.675, 12.296], [7.493, 1.018, 7.784], [8.991, 7.575, 14.626], [3.227, 2.099, 12.023], [1.676, 6.366, 6.287], [2.447, 6.158, 10.216], [8.296, 9.117, 10.867], [9.939, 2.607, 9.676], [4.261, 6.503, 5.89], [3.927, 9.357, 9.888], [1.882, 1.274, 15.175], [0.707, 5.04, 6.637], [8.914, 9.14, 14.073], [0.707, 1.94, 7.665], [1.716, 4.181, 11.779], [5.08, 1.998, 7.734], [6.064, 1.006, 12.487], [8.782, 5.016, 21.745], [1.795, 10.485, 19.627], [5.261, 10.503, 19.63], [3.531, 2.429, 22.851], [7.031, 2.43, 22.853], [3.682, 7.974, 17.532], [5.28, 6.378, 23.226], [7.106, 6.761, 19.018], [0.089, 5.347, 17.682], [6.677, 7.893, 17.228], [5.253, 5.258, 19.445], [3.753, 2.236, 15.563], [0.027, 9.152, 21.469], [8.784, 3.574, 23.275], [3.53, 9.152, 21.466], [3.526, 10.609, 17.56], [6.103, 7.83, 14.173], [3.535, 6.43, 21.267], [5.192, 2.494, 19.218], [9.117, 4.537, 15.401], [7.025, 9.15, 21.468], [8.775, 10.264, 21.752], [7.029, 6.432, 21.267], [8.776, 1.13, 23.225], [1.814, 5.223, 19.695], [-0.108, 6.633, 19.231], [5.278, 10.268, 21.755], [7.035, 3.901, 21.459], [1.78, 3.571, 23.269], [0.195, 1.19, 19.131], [1.781, 2.53, 19.452], [2.92, 6.754, 15.974], [10.254, 2.466, 14.185], [0.031, 6.432, 21.266], [5.283, 5.018, 21.744], [5.28, 1.133, 23.232], [0.028, 7.675, 22.855], [7.445, 3.045, 18.412], [3.529, 7.676, 22.855], [1.545, 5.573, 15.25], [8.775, 8.82, 23.28], [4.712, 0.703, 14.72], [6.805, 1.118, 15.398], [3.176, 5.458, 17.575], [5.68, 3.928, 17.901], [0.029, 2.428, 22.849], [1.779, 6.376, 23.222], [3.533, 3.9, 21.457], [1.779, 1.129, 23.222], [0.027, 1.181, 21.266], [5.352, 7.796, 19.438], [6.938, 1.214, 19.096], [7.026, 7.676, 22.856], [8.541, 1.798, 16.311], [-0.185, 1.188, 15.911], [1.779, 10.263, 21.75], [3.593, 6.69, 19.184], [1.684, 4.062, 18.091], [1.668, 7.702, 19.147], [8.767, 5.242, 19.579], [0.382, 10.532, 17.453], [8.806, 0.506, 19.533], [3.537, 1.181, 21.268], [1.779, 8.819, 23.278], [3.513, 1.387, 19.122], [7.15, 5.375, 17.35], [7.026, 1.182, 21.269], [0.031, 3.901, 21.455], [5.276, 8.822, 23.284], [1.783, 5.015, 21.744], [8.779, 6.378, 23.224], [5.282, 3.576, 23.27], [0.081, 2.68, 17.566], [3.261, 2.86, 17.422], [1.974, 9.238, 17.902], [10.316, 9.979, 14.515], [8.828, 7.783, 19.024], [7.768, 10.001, 14.794], [6.473, 5.064, 13.603], [1.9, 9.612, 14.707], [4.029, 3.706, 14.216], [4.256, 0.384, 12.715], [6.506, 0.329, 17.332], [5.607, 2.731, 16.253], [3.485, 8.216, 14.502], [6.981, 6.851, 15.644], [5.267, 9.245, 17.935], [1.35, 1.614, 12.963], [10.409, 6.016, 14.311], [4.629, 8.716, 12.191], [8.908, 4.143, 17.488], [4.927, 5.812, 15.549]]}, "run_times": ["melt and quench of 2 cells with the learned potential PET-MAD, 64 runs (164 atoms): 3,988 to 5,623 s each on 4 vCPUs (AMD EPYC).", "r²SCAN relaxation, 127 runs (164 atoms): 100 to 1,087 s each on 16 vCPUs (AMD EPYC, Intel Xeon).", "HSE06 single point, 4 runs (164 atoms): 388 to 533 s each on 16 vCPUs (AMD EPYC)."]}